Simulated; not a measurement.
{"formula": "BaTiO3", "space_group": "P4mm", "property": "the elastic constants, and the bulk, shear and Young's moduli", "method": {"name": "small strains, starting from the crystal as relaxed in r²SCAN", "program": "our DFT code", "run_in": "r²SCAN", "as_run": ["Our DFT code strained the relaxed crystal, in r²SCAN."], "in_general": "The cell is strained slightly along each independent direction, its atoms are relaxed, and the elastic constants are read from the stresses, in the ground state's own method and magnetic order. The moduli are Hill's means for a dense polycrystal at 0 K. They say how a perfect crystal gives at first, and nothing of when it yields or breaks. Our DFT code, VASP or ABINIT gives the forces and stresses, and our own scripts fit the constants to them. Outside our DFT code they also relax the atoms, and they correct VASP's stress for its cutoff."}, "notes": ["Our DFT code strained the relaxed crystal, in r²SCAN."], "caution": "Some of these results are doubtful; see the notes after them.", "structure": {"cell": {"a": 3.972, "c": 4.113}, "sites": [["Ba", "1a", 0, 0, 0], ["Ti", "1b", 0.5, 0.5, 0.4819], ["O", "1b", 0.5, 0.5, 0.0391], ["O", "2c", 0.5, 0, 0.5221]], "relaxed_in": "r²SCAN", "starting_structure": "a measured one from the Crystallography Open Database"}, "values": {"bulk_modulus_in_GPa": null, "shear_modulus_in_GPa": null, "Young's_modulus_in_GPa": null}, "notes_on_the_results": {"notes": ["Stiffness: no reliable result. Two cells with opposite strains lie on average 0.69 meV per atom lower than they would if their stress were linear in the strain, so the stresses give no reliable elastic constants. That happens where the atoms are about to shift off their places, and any strain of that kind tips them.", "A linear fit to the stresses all the same gives, in GPa, C₁₁ = 293, C₁₂ = 110, C₁₃ = 88.5, C₃₃ = 122, C₄₄ = 82.4, C₆₆ = 130 (atoms relaxed under strains of about 1%, x along a and y in the plane of a and b). Hill's mean of those gives a bulk modulus of 129 GPa and a shear modulus of 80.1 GPa. These numbers may be far off, and don't count as results."]}, "run_times": {"this_calculation": ["Our DFT code, r²SCAN relaxation in a fixed cell for the elastic constants, 5 runs (5 atoms, 250 k-points): from 5 s (1 step) to 25 s (8 steps) on 4 vCPUs (AMD EPYC), summing to 77 s."]}}